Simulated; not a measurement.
{"formula": "Ba2Eu2Bi2O", "space_group": "I4/mmm", "property": "band gap", "method": {"name": "HSE06, without phonons or spin–orbit coupling", "program": "our DFT code", "known_error": "In our tests on three rock-salt chalcogenides of divalent europium, HSE06's gap was 1 to 1.5 eV narrower than the measured one, and we have no test on its other compounds."}, "notes": ["With divalent europium this gap depends on the code: VASP's is usually about 0.3 eV narrower than our DFT code's.", "Spin–orbit coupling, which is left out, may narrow or close this gap.", "In our tests on 266 insulators with bismuth, it took 0.45 eV off the gap in the median, and up to 1.7.", "HSE06 with spin–orbit coupling isn't set up here for magnets.", "Coordinates of k are in the reciprocal axes of the conventional cell.", "The remaining notes are on the crystal's structure and ground state.", "r²SCAN can make the volume of a compound of divalent Eu 5% too small."], "caution": "The crystal's structure or ground state is in some doubt; see the notes after the results.", "values": {"band_gap_eV": 0.33, "gap_type": "direct", "valence_top_at": "zone-boundary point k = (0, 0, 1)", "conduction_bottom_at": "zone-boundary point k = (0, 0, 1)", "least_direct_gap_eV": 0.33, "band_gap_with_spin_orbit_eV": null}, "structure": {"cell": {"a": 5.031, "c": 17.991}, "sites": [["Ba", "4e", 0, 0, 0.1662], ["Eu", "4c", 0, 0.5, 0], ["Bi", "4e", 0, 0, 0.3693], ["O", "2a", 0, 0, 0]], "relaxed_in": "r²SCAN+rVV10", "starting_structure": "a calculated one, made by putting other elements into a structure from the Materials Project or the Crystallography Open Database and relaxing it with the learned potential PET-OMat"}, "ground_state": {"method": "r²SCAN+rVV10", "program": "our DFT code", "energy_above_hull_meV_per_atom": 0, "band_gap_eV": 0.0, "band_gap_with_spin_orbit_eV": 0.0, "magnetic_order": "ferromagnetic", "kind_of_order_is_decided_in_this_method": false}, "notes_on_the_results": {"notes": ["Both edges belong to the majority spin.", "The remaining notes are on the crystal's structure and ground state.", "The magnetic order is undecided, since the lowest states are too close to rank with confidence.", "r²SCAN puts europium's filled 4f states too high, which often closes a gap, and then makes its magnetic order unreliable. In that functional the crystal's electrons nearly fill whole bands, so the real one may well be a semiconductor.", "Spin–orbit coupling takes the ground state's density of states at the Fermi level from 0.07 to 0.53 per eV per atom. So large a change may come from a sharp peak, and is then unreliable.", "r²SCAN+rVV10 can choose the wrong magnetic order in a metal."]}, "run_times": {"this_property": ["Our DFT code, HSE06 single point with band energies, 5 runs (7 atoms, 64 k-points, bands at 3 k-points, spin-polarised): 23 to 57 s each on 16 vCPUs, summing to 2.6 min.", "Our DFT code, PBEsol+U single point, 2 runs (7 atoms, 16 k-points, spin-polarised): 5 to 6 s each on 4 vCPUs (AMD EPYC).", "Our DFT code, PBEsol+U search for the lowest filling of the orbitals (7 atoms, 16 k-points, spin-polarised, light settings): 8 s on 4 vCPUs (AMD EPYC).", "Together these used 44 vCPU-minutes."]}}